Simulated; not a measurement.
{"formula": "Ti3O3N2", "space_group": "Cmcm", "property": "electric field gradients and quadrupole couplings", "method": {"name": "r²SCAN", "program": "dft", "known_error": "In our tests on 74 crystals, 83 quadrupole couplings of various elements lay typically 10% from the measured ones, and within 25% four times in five, though small ones can be far off."}, "notes": ["The gradients are for atoms at rest. Vzz is the tensor's principal value of largest size. A coupling is the size of eQVzz/h, for the isotope's tabulated quadrupole moment Q (Stone, IAEA, INDC(NDS)-0833, 2021). A site's number counts its element's sites in the structure's order.", "The remaining notes are on the crystal's structure and ground state.", "The gap in r²SCAN is typically 20 to 30% too narrow, by our tests."], "structure": {"cell": {"a": 3.813, "b": 9.749, "c": 9.833}, "sites": [["Ti", "4c", 0, 0.1992, 0.25], ["Ti", "8f", 0, 0.1433, 0.5528], ["O", "4c", 0, 0.7511, 0.25], ["O", "8f", 0, 0.0449, 0.118], ["N", "8f", 0, 0.3071, 0.0772]], "relaxed_in": "r²SCAN", "starting_structure": "a calculated one from the Materials Project"}, "values": {"sites": {"Ti1": {"Vzz_1e21_V_per_m2": -4.55, "asymmetry": 0.41, "isotope": "49Ti", "quadrupole_coupling_size_MHz": 27.2, "highest_NQR_line_MHz": 5.72}, "Ti2": {"Vzz_1e21_V_per_m2": 4.4, "asymmetry": 0.39, "isotope": "49Ti", "quadrupole_coupling_size_MHz": 26.3, "highest_NQR_line_MHz": 5.54}, "O1": {"Vzz_1e21_V_per_m2": -1.6, "asymmetry": 0.37, "isotope": "17O", "quadrupole_coupling_size_MHz": 0.992, "highest_NQR_line_MHz": 0.29}, "O2": {"Vzz_1e21_V_per_m2": 1.64, "asymmetry": 0.57, "isotope": "17O", "quadrupole_coupling_size_MHz": 1.01, "highest_NQR_line_MHz": 0.288}, "N": {"Vzz_1e21_V_per_m2": -0.71, "asymmetry": 0.41, "Vzz_axis": "towards a neighbouring Ti", "isotope": "14N", "quadrupole_coupling_size_MHz": 0.353, "highest_NQR_line_MHz": 0.301}}}, "ground_state": {"method": "r²SCAN", "program": "dft", "energy_above_hull_meV_per_atom": 14, "magnetic_order": "none"}, "notes_on_the_results": {"notes": ["By Löwdin's projections, N's p orbital along the axis of Vzz holds 1.44 electrons, and the two across it 1.39 each on average. These counts move charge from anions to cations, so they compare only between sites with like neighbours, and to about 0.03 electron. So small an imbalance says little about the gradient."]}, "run_times": {"this_property": ["r²SCAN single point with electric field gradients (16 atoms, 240 k-points): 23 s on 4 vCPUs (Intel Xeon).", "r²SCAN single point (16 atoms, 240 k-points): 27 s on 4 vCPUs (Intel Xeon).", "Together these used 3.3 vCPU-minutes."]}}